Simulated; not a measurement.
{"material": "amorphous SiO₂", "defect": "P in place of Si", "method": "These results are calculated by density functional theory, in the hybrid HSE06 unless a key names another functional. The film is modelled by 6 periodic cells, with no surface, which were chosen from 12 for a low energy, a wide gap and few dangling bonds. First the learned potential PET-MAD-S 1.6 quenched them from the melt at about 80 K/ps, with springs to keep hot anions from pairing. r²SCAN then aged each by keeping whichever of over 100 local disturbances lowered it, and r²SCAN+rVV10 relaxed it to zero stress. Plain r²SCAN then relaxed its atoms once more. Each site is a random Si atom of a cell. The film only relaxes about the defect, and isn't melted or annealed with it, so an impurity that was there during growth may be bonded otherwise. Our plane-wave PAW DFT code relaxed each charge at fixed volume and spin, first in r²SCAN (500 eV) from distorted starts and from the neighbouring charges' structures, and then in HSE06 (450 eV) from the best of those, at the k-point (¼, ¼, ¼), with Γ too for the band edges. Spin–orbit coupling and zero-point motion are left out. Charged cells have Kumagai and Oba's correction, and vertical levels that of Gake et al., both in our own code, with the film's dielectric constants from perturbation theory in r²SCAN, at Γ in one to three of its cells.", "known_error": "In our tests, mostly on vacancies, H and main-group guests in oxides and nitrides, a site's thermodynamic level in HSE06 moved by 0.05 eV in VASP at the same structures (root mean square), by 0.2 in a cell four times as large, and by 0.2 with 60% more starts, which moved a mean of six sites by 0.1. Most hardly moved, and a few by 1 eV or more. Those starts moved HSE06's vertical levels by 0.4 eV, and formation energies in both HSE06 and r²SCAN by 0.2, apart from two sites in Si₃N₄. Where we compared them, HSE06's gaps of such cells lay from about 1.5 eV under measured ones (SiO₂ and AlN) to about 1 over (Nb₂O₅), so whether a level near an edge is in a real film's gap isn't settled.", "check_against_measurements": "In HSE06, eleven vertical levels in amorphous oxides were 0.9 eV from measured absorption, photoemission and detrapping energies (root mean square), which misses our bar of 0.6, though an absorption also has the attraction that these leave out. The error in a change was 1.2 eV, against 2.1 for predicting none. HSE06's thermodynamic levels in two silicate glasses failed against redox potentials in melts: under 80% of pairs were in order, and changes were worse than predicting none. A melt compensates each charge and these cells don't, and the errors follow the defect's charge, by about 1 eV for each unit.", "warnings": ["Some of these results are doubtful; see the notes after them."], "definitions": "A level is the Fermi level at which two relaxed charges are equal in energy, whatever barrier lies between them. A vertical level keeps the atoms of its first charge, and has no attraction between electron and hole. Each method's edges are its own highest filled and lowest empty levels of the same cell with nothing added. They can be tail states, and they and the film's own traps can lie on the miscoordinated atoms that a fast quench leaves. U is the level at which a charge gains an electron less that at which it loses one. It is given only at sites where every carrier is on or beside the defect, and the spin on the P changes in both steps with no bond between anions made or broken, so its mean needn't be the difference of the mean levels. A carrier counts as spread if under about half of it lies in a sphere of 15 atoms' volume. So small a cell can't hold a shallow, hydrogen-like state. A state with no unpaired electron is spin-restricted. Each method has its own state of each charge, which is the lowest that it found, except that one with a spread carrier has to be 0.7 eV lower to count, and one with a carrier trapped elsewhere 0.5 eV. Charges that weren't tried can be lower, as the film itself can trap further carriers. A bond is any contact within 0.45 Å of the covalent radii's sum that no third atom bridges at over 80°. Formation energies have the Fermi level at the method's own valence edge, and exchange atoms with black P and Si. They leave out what the glass itself gained, where undoing the defect shows a gain. If the P held all the change, its formal valence would be the charge plus 4. An atom's spin or share is that in its Voronoi cell.", "charges_tried": ["+1", "0", "−1"], "site": "6 of 6", "place_angstrom": [5.61, 2.02, 8.21], "bonds_of_the_Si_that_was_there_in_r2scan": "O at 1.60, O at 1.61, O at 1.62, O at 1.62 Å", "the_host_cells_atoms_by_number_of_bonds_in_r2scan": {"O": {"2": 72}, "Si": {"4": 36}}, "structure_before_relaxing_made_from_the_r2scan_host": {"lattice_angstrom": [[11.895, -0.315, -0.535], [-0.315, 11.763, -0.245], [-0.535, -0.245, 11.568]], "positions_angstrom": {"O1": [7.01, 2.31, 7.44], "O2": [3.79, 7.68, 5.48], "O3": [6.27, 6.72, 5.61], "O4": [5.13, 6.77, 0.76], "O5": [3.93, 9.84, 2.13], "O6": [6.2, 2.15, 0.77], "O7": [4.77, 0.91, 2.58], "O8": [8.99, 0.63, 6.83], "O9": [10.83, 5.07, 5.82], "O10": [11.4, 1.51, 8.77], "O11": [4.18, 3.23, 3.4], "O12": [0.66, 2.2, 5.0], "O13": [10.05, 10.08, 6.47], "O14": [0.04, 6.63, 8.41], "O15": [2.13, 10.5, 0.28], "O16": [8.41, 5.44, 6.81], "O17": [2.08, 1.24, 6.97], "O18": [3.14, 10.77, 6.29], "O19": [2.69, 3.73, 0.5], "O20": [10.22, 3.77, 8.01], "O21": [8.09, 3.7, -0.16], "O22": [11.34, 9.87, 0.41], "O23": [8.19, 1.07, -0.55], "O24": [7.39, 6.51, 1.95], "O25": [7.14, 1.1, 5.07], "O26": [2.71, 5.65, 10.67], "O27": [1.07, 5.8, 0.58], "O28": [11.13, 7.71, 5.82], "O29": [10.66, 0.18, 4.89], "O30": [2.34, 1.82, 2.39], "O31": [4.39, 5.68, 4.0], "O32": [10.57, 6.44, 10.13], "O33": [2.72, 7.92, 7.86], "O34": [10.15, 0.17, 10.63], "O35": [3.76, 1.35, 0.21], "O36": [8.92, 3.07, 5.81], "O37": [5.31, 3.92, 5.64], "O38": [3.78, 5.61, 7.1], "O39": [8.96, 4.37, 2.26], "O40": [5.44, 11.28, 0.52], "O41": [9.53, -0.34, 1.28], "O42": [0.64, 4.11, 9.96], "O43": [2.88, 8.02, 0.55], "O44": [6.59, 4.36, 3.34], "O45": [10.07, 8.13, 8.19], "O46": [5.7, 10.63, 5.77], "O47": [10.46, 4.79, 0.2], "O48": [4.04, 7.93, 10.1], "O49": [5.84, 2.22, 9.77], "O50": [2.49, 10.02, 9.41], "O51": [0.55, 3.34, 7.46], "O52": [8.44, 6.0, 4.28], "O53": [2.68, 3.6, 5.96], "O54": [6.37, 9.0, 1.28], "O55": [4.45, 3.1, 7.88], "O56": [3.46, 1.0, 4.77], "O57": [0.42, 8.62, 10.13], "O58": [10.0, 2.28, 0.91], "O59": [5.52, 7.82, 3.32], "O60": [1.1, 1.72, 0.12], "O61": [11.25, 7.17, 1.14], "O62": [8.12, 10.59, 4.76], "O63": [6.15, 10.86, 3.13], "O64": [8.51, 7.96, 6.07], "O65": [1.36, 9.08, 2.39], "O66": [5.13, 0.51, 7.88], "O67": [4.7, 9.65, 8.07], "O68": [0.16, 11.23, 9.79], "O69": [-0.16, 0.5, 3.05], "O70": [0.94, 11.39, 4.85], "O71": [10.65, 9.41, 2.6], "O72": [1.41, 6.48, 6.14], "Si73": [6.69, 2.12, 11.11], "Si74": [2.58, 0.16, 5.86], "Si75": [11.22, 7.31, 8.96], "Si76": [-0.22, 8.99, 2.05], "Si77": [2.59, 9.38, 1.37], "Si78": [11.45, 6.03, 0.0], "Si79": [4.05, 4.07, 6.67], "Si80": [5.48, 10.26, 1.8], "Si81": [9.93, 8.48, 6.62], "Si82": [5.12, 0.99, 1.01], "Si83": [1.14, 10.05, 10.3], "Si84": [6.65, 11.24, 4.6], "Si85": [9.39, 3.79, 0.82], "Si86": [8.01, 1.81, 6.27], "Si87": [10.57, 10.74, 1.59], "Si88": [7.88, 6.53, 5.71], "Si89": [9.61, 0.86, 0.18], "Si90": [4.62, 10.83, 6.95], "Si91": [1.51, 4.69, 11.2], "Si92": [9.32, 11.23, 5.64], "Si93": [5.01, 7.03, 4.63], "Si94": [6.11, 7.49, 1.82], "Si95": [2.91, 6.91, 6.63], "Si96": [7.85, 5.31, 2.94], "Si97": [2.47, 2.16, 0.8], "Si98": [-0.25, 3.35, 8.85], "Si99": [0.13, 0.71, 4.62], "Si100": [1.46, 2.62, 6.36], "Si101": [9.59, 4.33, 6.61], "Si102": [5.17, 4.27, 4.07], "Si103": [-0.3, 0.79, 10.53], "Si104": [3.52, 8.88, 8.88], "Si105": [3.64, 1.73, 3.36], "Si106": [3.45, 6.96, 11.27], "Si107": [-0.07, 6.61, 6.78], "P108": [5.61, 2.02, 8.21]}}, "gap_in_hse06_ev": 7.48, "gap_in_r2scan_ev": 6.37, "levels": [{"charges": "+1/0", "above_valence_edge_in_hse06_ev": 5.75, "below_conduction_edge_in_hse06_ev": 1.74, "above_valence_edge_in_r2scan_ev": 4.75}, {"charges": "0/−1", "above_valence_edge_in_hse06_ev": 5.31, "below_conduction_edge_in_hse06_ev": 2.17, "above_valence_edge_in_r2scan_ev": 4.45}, {"charges": "+1/−1", "above_valence_edge_in_hse06_ev": 5.53, "below_conduction_edge_in_hse06_ev": 1.95, "above_valence_edge_in_r2scan_ev": 4.6}], "vertical_levels": [{"from_charge": "0", "to_charge": "+1", "above_valence_edge_in_hse06_ev": 2.07, "below_conduction_edge_in_hse06_ev": 5.42}, {"from_charge": "0", "to_charge": "−1", "above_valence_edge_in_hse06_ev": 7.42, "below_conduction_edge_in_hse06_ev": 0.06}, {"from_charge": "−1", "to_charge": "0", "above_valence_edge_in_hse06_ev": 3.34, "below_conduction_edge_in_hse06_ev": 4.15}], "u_by_charge_in_hse06_ev": {"0": -0.44}, "states_in_hse06": [{"charge": "+1", "unpaired_electrons": 0, "lowest_of_the_charges_tried_at_fermi_levels": "below 5.53 eV", "formation_energy_in_r2scan_ev": 0.17, "correction_included_in_hse06_ev": 0.43, "bonds_of_the_added_P": "O at 1.51, O at 1.52, O at 1.53, O at 1.53 Å", "unpaired_electrons_tried_in_either_method": [0], "starts": {"HSE06": 1, "r²SCAN": 7}, "largest_force_ev_per_angstrom": 0.02, "relaxed_positions_of_atoms_that_moved_over_0.15_angstrom": {"O6": [6.13, 2.16, 0.59], "O49": [5.91, 2.2, 9.63]}}, {"charge": "0", "unpaired_electrons": 1, "carriers": "on or beside the defect", "formation_energy_in_r2scan_ev": 4.92, "bonds_of_the_added_P": "O at 1.57, O at 1.59, O at 1.68, O at 1.69 Å", "atoms_with_most_spin": [{"atom": "P108", "spin": 0.52}, {"atom": "O55", "spin": 0.19, "from_the_added_atom_angstrom": 1.7, "bonds": "Si at 1.61, P at 1.69 Å"}, {"atom": "O66", "spin": 0.18, "from_the_added_atom_angstrom": 1.7, "bonds": "Si at 1.62, P at 1.68 Å"}], "unpaired_electrons_tried_in_either_method": [1], "starts": {"HSE06": 1, "r²SCAN": 10}, "largest_force_ev_per_angstrom": 0.015, "relaxed_positions_of_atoms_that_moved_over_0.15_angstrom": {"O6": [6.2, 2.19, 0.62], "O7": [4.88, 1.09, 2.59], "O11": [4.01, 3.29, 3.5], "O12": [0.82, 2.21, 5.11], "O17": [2.22, 1.25, 7.07], "O18": [3.34, 10.87, 6.39], "O21": [8.1, 3.65, -0.39], "O29": [10.81, 0.24, 5.11], "O38": [3.84, 5.74, 7.09], "O39": [8.78, 4.28, 2.13], "O44": [6.45, 4.39, 3.25], "O46": [5.84, 10.46, 5.75], "O49": [5.8, 2.05, 9.63], "O53": [2.8, 3.62, 6.18], "O55": [4.79, 3.46, 8.08], "O62": [8.23, 10.67, 4.66], "O66": [5.68, 0.28, 8.03], "O67": [4.78, 9.51, 8.08], "O69": [-0.15, 0.51, 3.22], "O70": [1.06, 11.39, 4.97], "Si73": [6.69, 2.06, 10.96], "Si74": [2.72, 0.19, 5.94], "Si79": [4.19, 4.2, 6.77], "Si90": [4.84, 10.72, 7.0], "Si99": [0.24, 0.72, 4.77], "Si100": [1.58, 2.63, 6.49]}}, {"charge": "−1", "unpaired_electrons": 0, "carriers": "on or beside the defect", "lowest_of_the_charges_tried_at_fermi_levels": "above 5.53 eV", "formation_energy_in_r2scan_ev": 9.37, "correction_included_in_hse06_ev": 0.43, "bonds_of_the_added_P": "O at 1.62, O at 1.66, O at 1.86, O at 1.90 Å", "unpaired_electrons_tried_in_either_method": [0, 2], "starts": {"HSE06": 1, "r²SCAN": 19}, "largest_force_ev_per_angstrom": 0.01, "relaxed_positions_of_atoms_that_moved_over_0.15_angstrom": {"O2": [3.73, 7.8, 5.39], "O6": [6.24, 2.21, 0.62], "O7": [4.92, 1.13, 2.61], "O11": [3.98, 3.31, 3.54], "O12": [0.89, 2.22, 5.17], "O17": [2.24, 1.24, 7.14], "O18": [3.46, 10.9, 6.45], "O19": [2.58, 3.69, 0.62], "O21": [8.11, 3.64, -0.44], "O22": [11.39, 10.02, 0.51], "O25": [7.09, 1.01, 5.18], "O26": [2.6, 5.59, 10.77], "O27": [0.97, 5.75, 0.72], "O29": [10.89, 0.22, 5.18], "O33": [2.58, 8.02, 7.74], "O38": [3.84, 5.83, 7.05], "O39": [8.72, 4.27, 2.11], "O41": [9.63, -0.2, 1.39], "O42": [0.51, 4.1, 10.1], "O44": [6.4, 4.4, 3.25], "O46": [5.86, 10.31, 5.67], "O47": [10.31, 4.95, 0.22], "O48": [3.91, 7.8, 10.01], "O49": [5.76, 1.97, 9.62], "O51": [0.63, 3.33, 7.59], "O52": [8.36, 5.87, 4.21], "O53": [2.87, 3.63, 6.31], "O55": [4.93, 3.69, 8.19], "O58": [10.02, 2.36, 0.77], "O62": [8.29, 10.69, 4.64], "O66": [6.01, 0.1, 8.03], "O67": [4.8, 9.39, 8.04], "O69": [-0.09, 0.53, 3.3], "O70": [1.15, 11.4, 5.04], "Si73": [6.68, 2.04, 10.91], "Si74": [2.81, 0.2, 6.02], "Si79": [4.26, 4.27, 6.89], "Si85": [9.29, 3.81, 0.66], "Si87": [10.64, 10.85, 1.73], "Si90": [4.99, 10.67, 7.02], "Si91": [1.41, 4.64, 11.33], "Si96": [7.71, 5.26, 2.86], "Si99": [0.32, 0.72, 4.85], "Si100": [1.65, 2.64, 6.57], "Si102": [5.04, 4.34, 4.12], "P108": [5.47, 1.92, 8.03]}}], "notes_on_the_results": {"warnings": ["HSE06 often shares a hole between two O in silica, as at five of our six sites of Al there, where spin resonance finds it on one."]}}